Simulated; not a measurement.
{"formula": "Rb2UIBr5", "space_group": "Cm", "property": "magnetic ground state among collinear orders", "method": {"name": "r²SCAN+U (U = 1 eV on uranium)", "program": "dft", "known_error": "On oxides and halides of Ce and uranium we have tested it on only two measured magnets, which are too few to give its error."}, "notes": ["The moments are spins alone, and a site's is that within a sphere whose radius is about 0.4 of its atom's shortest bond.", "The values with spin–orbit coupling rest on a further run, with no atom moved and the spins started along c. All the others leave it out. A small change in an actinide's spin doesn't show that the coupling matters little.", "The moments on uranium are the spins alone, without the orbital moment, which opposes the spin and is usually as large or larger. The real moments on uranium, and their order, may be quite different, or they may vanish.", "In our tests on UO₂, CeO₂ and CeF₃, the gap in r²SCAN+U was about 1 to 3 eV too narrow (against the measured gaps in Chen and Kaltsoyannis, J. Phys. Chem. C 126, 11426, 2022; Lukens et al., Chemical Science, 2023; and Itoh et al., Journal of Luminescence, 2009).", "With spin–orbit coupling a gap in r²SCAN+U is usually too narrow, so it needn't be nearer the real one than the gap without."], "caution": "Some of these results are doubtful; see the notes after them.", "structure": {"cell": {"a": 13.94, "b": 7.809, "c": 8.02, "beta": 124.63}, "sites": [["Rb", "2a", 0, 0, 0], ["Rb", "2a", 0.4888, 0, 0.4414], ["U", "2a", 0.2412, 0, 0.7288], ["I", "2a", 0.5015, 0, 0.913], ["Br", "2a", 0.0028, 0, 0.5619], ["Br", "4b", 0.2058, 0.2482, 0.4499], ["Br", "4b", 0.2839, 0.2492, 0.0119]], "relaxed_in": "r²SCAN+U (U = 1 eV on uranium)", "starting_structure": "a calculated one from the Alexandria database"}, "values": {"magnetic_order": "ferromagnetic", "kind_of_order_is_decided_in_this_method": false, "net_moment_μB_per_formula_unit": 2.0, "magnetisation_T": 0.065, "site_moments_μB": {"U": 1.97}, "with_spin_orbit": {"sizes_of_spin_moments_μB": {"U": 1.85}, "net_spin_moment_μB_per_formula_unit": 1.9}, "without_it_on_the_same_k_points": {"sizes_of_spin_moments_μB": {"U": 1.97}, "net_spin_moment_μB_per_formula_unit": 2.0}, "list_of_orders": [{"order": "spins opposed in all of the U–U pairs at 7.81 Å, half at 7.99 Å and none at 8.02 Å", "energy_meV_per_magnetic_atom": -0.1}, {"order": "parallel spins", "energy_meV_per_magnetic_atom": 0}, {"order": "spins opposed in none of the U–U pairs at 7.81 Å, all at 7.99 Å and none at 8.02 Å", "energy_meV_per_magnetic_atom": 0.0}, {"order": "spins opposed in all of the U–U pairs at 7.81 Å, half at 7.99 Å and all at 8.02 Å", "energy_meV_per_magnetic_atom": 0.1}]}, "ground_state": {"method": "r²SCAN+U", "program": "dft", "energy_above_hull_meV_per_atom": 8}, "notes_on_the_results": {"notes": ["By their coarse meshes of k-points, the list's energies can be several meV off.", "The crystal's relaxation moved far from the starting structure.", "The crystal's relaxation began in space group I4mm with 9 atoms in the primitive cell, and didn't keep that symmetry.", "The magnetic order is undecided, since the lowest states are too close to rank with confidence. One of them has opposed spins and no net moment, and the values are for another. The spins lie 7.8 Å or more apart and hardly couple, so they would be paramagnetic at all but the lowest temperatures.", "No state is clearly lower than this one, of those found from seven collinear starts. The list's distances and energies, per U, are from rougher runs with fewer k-points, on the structure relaxed from parallel spins. With the full k-points, and relaxed only where that promised a gain, the best other state lies 0.1 meV per U lower. That is so slight that parallel spins are shown by convention. The gap depends on the order: in r²SCAN+U and on the same k-points, another state, with opposed spins and no net moment, has a gap that is 0.09 eV wider. The list leaves out further states, from +0.3 up.", "The electrons with a U may settle in several states, and this is the lowest that a search found in this cell. The orbitals with a U have less symmetry than the starting structure, and the atoms were free to follow. An order of f orbitals can distort a crystal far more here than it really does."]}}